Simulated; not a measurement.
{"formula": "Ba2YNbO6", "space_group": "Fm-3m", "property": "band gap under pressure", "method": {"name": "r²SCAN, from cells of slightly less and more volume with the shape and atoms relaxed, at 0 K", "program": "dft", "known_error": "In our tests of r²SCAN on nine mostly stiff crystals without moments, the gap's dE/d ln V was on average 1.0 eV from the measured one and its dE/dP 7 meV per GPa, though a soft crystal's error per GPa can be many times that."}, "notes": ["The remaining notes are on the crystal's structure and ground state.", "In a wide-gap oxide of Ti, V, Nb, Ta, Mo or W, the gap in r²SCAN is typically 0 to 15% below the measured edge of absorption, by our tests."], "values": {"gap_slope_with_pressure_meV_per_GPa": 16.4, "gap_slope_with_log_volume_eV": -2.43, "least_direct_gap_slope_with_log_volume_eV": -2.41, "hydrostatic_bulk_modulus_GPa": 148}, "structure": {"cell": {"a": 8.46}, "sites": [["Ba", "8c", 0.25, 0.25, 0.25], ["Y", "4a", 0, 0, 0], ["Nb", "4b", 0.5, 0.5, 0.5], ["O", "24e", 0.2641, 0, 0]], "relaxed_in": "r²SCAN", "starting_structure": "a measured one from the Crystallography Open Database"}, "ground_state": {"method": "r²SCAN", "program": "dft", "energy_above_hull_meV_per_atom": 0, "band_gap_eV": 3.53, "magnetic_order": "none"}, "notes_on_the_results": {"notes": ["With 2% less and more volume (steps of 0.02 in ln V), and the shape and atoms relaxed, the pressure changes by +3.10 and −2.83 GPa, which is a bulk modulus of 148 GPa.", "The r²SCAN gap changes by +48 meV when squeezed and by −49 meV when stretched, so dE/d ln V is −2.43 eV and dE/dP is 16.4 meV per GPa.", "The least direct gap changes by +48 meV when squeezed and by −48 meV when stretched, so its dE/d ln V is −2.41 eV and its dE/dP is 16.3 meV per GPa."]}, "run_times": {"this_property": ["r²SCAN relaxation in a fixed cell, 3 runs (10 atoms, 7×7×7 k-mesh): from 12 s (1 step) to 20 s (3 steps) on 4 vCPUs (AMD EPYC), summing to 48 s.", "r²SCAN single point with band energies, 3 runs (10 atoms, 4×4×4 k-mesh): from 4 s (bands at 23 k-points) to 7 s (bands at 22 k-points) on 4 vCPUs (AMD EPYC), summing to 17 s.", "Together these used 4.3 vCPU-minutes."]}}